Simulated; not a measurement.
{"formula": "AgBiSe2", "space_group": "R-3m", "property": "lattice thermal conductivity", "of": {"temperature_K": 300}, "method": {"name": "harmonic phonons by finite displacements in r²SCAN", "program": "Our DFT code for the forces and phonopy 4.13 for the interpolation, with our own scripts for the force constants and sums", "known_error": "In our tests of r²SCAN, 11 of 136 crystals with a measured structure had an imaginary mode, and in 7 crystals whose lowest mode was at 20i to 73i cm⁻¹, VASP's lay within 9 cm⁻¹ of it."}, "notes": ["Wavevectors q are in the reciprocal axes of the conventional cell.", "The vibrations are calculated without spin–orbit coupling, which can shift them with such heavy atoms.", "The remaining notes are on the crystal's structure and ground state.", "A measured crystal that otherwise matches it is reported with a distortion to a lower symmetry, which the calculated one lacks.", "r²SCAN puts Cu's and Ag's filled d levels too high, so such a compound's gap is typically 0.6 to 1.1 eV too narrow, and can close.", "With spin–orbit coupling a gap in r²SCAN is usually too narrow, so it needn't be nearer the real one than the gap without."], "caution": "Some of these results are doubtful; see the notes after them.", "values": {"conductivity_W_per_m_K": null}, "structure": {"cell": {"a": 4.172, "c": 19.783}, "sites": [["Ag", "3a", 0, 0, 0], ["Bi", "3b", 0, 0, 0.5], ["Se", "6c", 0, 0, 0.2538]], "relaxed_in": "r²SCAN", "starting_structure": "a calculated one from the Materials Project"}, "ground_state": {"method": "r²SCAN", "program": "our DFT code", "energy_above_hull_meV_per_atom": 0, "magnetic_order": "none"}, "notes_on_the_results": {"notes": ["No conductivity was calculated, since the Boltzmann equation needs every phonon to be real.", "There are imaginary modes at 1 of the 8 wavevectors that were calculated. The lowest calculated mode is 29i cm⁻¹ at q = (0, 0, 3/2). It has 100% of its kinetic energy on Se, and moves the atoms mostly perpendicular to c. Se moves furthest. So the crystal would distort at 0 K, unless zero-point motion prevents it. Heat can make such a structure stable, which harmonic phonons can't show.", "The remaining notes are on the crystal's structure and ground state.", "Learned potentials relaxed some other structures of this formula and put them higher, and DFT didn't calculate them, so one may still be lower."]}, "run_times": {"this_property": ["Our DFT code, r²SCAN single point (4 atoms, 864 k-points): 14 s on 4 vCPUs (AMD EPYC).", "Our DFT code, r²SCAN single point, 33 runs: from 18 s (4 atoms, 864 k-points) to 80 s (16 atoms, 216 k-points) on 16 vCPUs (AMD EPYC), summing to 23 min.", "Our DFT code, r²SCAN DFPT permittivity and Born charges with their ground state (4 atoms, 256 k-points, 1,372-point k-mesh for the density and further k-points of its own for the field's response): 2.2 min on 4 vCPUs (AMD EPYC).", "phonopy, phonon spectrum and thermal properties from given force constants (4 atoms): 1 s on 4 vCPUs (Intel Xeon).", "phonopy, phonon density of states from given force constants (4 atoms): 1 s on 4 vCPUs (Intel Xeon).", "Together these used 6.2 vCPU-hours."]}}